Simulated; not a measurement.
{"formula": "RhAs2", "space_group": "P2_1/c", "property": "point defect", "of": {"defect": "C on As's site", "site": ["As", "4e", 0.1614, 0.1291, 0.8182]}, "method": {"name": "r²SCAN supercell at one k-point, searched from several starting structures in PBEsol, corrected for its size, and set against HSE06's band edges", "program": "VASP 6.6.1, with our DFT code for the band edges and the permittivity, and pydefect 0.10.1 for the correction", "known_error": "Twenty-four acceptors' levels were 0.26 eV from measured ones on average, and mostly too deep; formation energies were 0.5 eV off for Schottky and Frenkel pairs, nearly all in halides, and a like calculation of neutral oxygen vacancies was 0.8 eV off."}, "notes": ["This method can miss carriers that trap themselves on low-spin Co in its oxides, so it may miss one on Rh here, and a shallow level may in truth be deep.", "Only the nearest neighbours are listed, so longer bonds may be left out."], "caution": "Some of these results are doubtful; see the notes after them.", "structure": {"cell": {"a": 6.092, "b": 6.106, "c": 6.178, "beta": 114.17}, "sites": [["Rh", "4e", 0.2278, 0.0009, 0.2114], ["As", "4e", 0.1614, 0.1291, 0.8182], ["As", "4e", 0.3434, 0.6274, 0.1311]], "relaxed_in": "r²SCAN", "starting_structure": "a calculated one from the Materials Project"}, "values": {"host_band_gap_eV": 0.72, "stable_charges": [0, -1], "transition_levels": [{"charges": "0/-1", "above_valence_band_eV": 0.01, "below_conduction_band_eV": 0.72, "kind": "shallow acceptor"}], "formation_energy_with_fermi_level_at_valence_band_top_eV": {"0": 3.65, "-1": 3.66}, "formation_energy_with_fermi_level_in_mid_gap_eV": 3.3, "growth_for_these_energies": {"favours_the_defect": "most", "chemical_potentials_from_elements_at_0_K_eV": {"C": 0.0, "As": -0.61}, "in_equilibrium_with": ["elemental C", "solid Rh₂As from the Materials Project"]}}, "ground_state": {"method": "r²SCAN", "program": "our DFT code", "energy_above_hull_meV_per_atom": 0, "magnetic_order": "none"}, "notes_on_the_results": {"notes": ["Charges from +1 to −1 were calculated, in a supercell of 72 atoms whose images lie 11.3 Å apart. There, at one mean-value k-point, away from Γ, VASP relaxed seven defect structures with PBEsol, and then, with r²SCAN, the best at each charge that the defect held. A relaxation stops, often at its first step in the second functional, once it is predicted to gain under 4 meV more in the first or 8 meV in the second, and that gain is counted. One that runs out of steps may have up to 50 meV left. The size correction (after Kumagai and Oba) uses a static permittivity of 28 to 30 by axis, from our DFT code's perturbation theory with r²SCAN. That functional gives this crystal a direct gap of only 0.54 eV, so the permittivity is a rough one, from a coarse k-mesh that avoids the points of high symmetry. Of two sites it is on the one that is lowest at a charge of −1, by 0.66 eV in PBEsol. Its other charges were started only there, and on another site its levels may differ.", "Aligned by the mean electrostatic potential, HSE06's valence-band top lies 0.19 eV below r²SCAN's, and its conduction-band bottom 0.11 eV above r²SCAN's, whose gap is 0.43 eV with the supercell's settings. Unless it is said below, a deep level stays put while those edges move, so its depth changes by that edge's shift.", "The level (0/−1) is shallow: no deeper state of its hole was found by a search that began in PBEsol, and a hydrogen-like model with a calculated band mass of 0.48 free-electron masses binds it by under 0.01 eV.", "At a charge of −1, it has 1 As at 2.14 Å and 3 Rh at 2.18 to 2.26 Å, where As had 3 Rh at 2.43 Å and 1 As at 2.46 Å.", "With the Fermi level at the valence-band top, the formation energy is 3.80 eV at a charge of +1. By these runs that charge is never stable, and in a larger cell the defect may not keep it.", "The remaining notes are on the crystal's structure and ground state.", "An estimate puts this formula's other structure higher. It rests on a stored DFT result in ABINIT's r²SCAN, shifted by a fit to the scale of our DFT code's r²SCAN. Only the shift depends on a structure that a learned potential relaxed.", "In r²SCAN, a gap as narrow as this crystal's is often half the real one, or less."]}, "run_times": {"this_property": ["Our DFT code, r²SCAN single point (12 atoms, 48 k-points): 6 s on 4 vCPUs (AMD EPYC).", "Our DFT code, HSE06 single point with band energies (12 atoms, 72 k-points, bands at 7 k-points): 2.9 min on 16 vCPUs (AMD EPYC).", "Our DFT code, r²SCAN single point with band energies (12 atoms, 96 k-points, bands at 4 k-points): 9 s on 4 vCPUs (AMD EPYC).", "Our DFT code, r²SCAN DFPT permittivity and Born charges with their ground state (12 atoms, 40 k-points): 3.3 min on 16 vCPUs (AMD EPYC).", "Our DFT code, r²SCAN DFPT Γ-point phonons with their ground state (12 atoms, 40 k-points): 11 min on 16 vCPUs (AMD EPYC).", "pydefect, finite-size charge corrections, 7 runs: 2 to 3 s each on 4 vCPUs (AMD EPYC), summing to 18 s.", "Its runs, timed or not, include those on the perfect crystal, and any on an element, but not those behind its hull of competing phases."]}}